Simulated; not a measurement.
{"step": "SiHCl3* → SiCl3* + H*", "covered_by": "CH3CH(CH3)O*, 6 in the cell, or 4.4 a nm²", "face": "C54-TiSi₂(111)", "about": "Part of a network of reactions for the thermal atomic layer deposition of TiSi2 on itself. The slab was cut from the crystal at rev-vdW-DF2's lattice (a = 4.805, b = 8.267, c = 8.541 Å), and is 6.9 Å thick, with its lowest 42% of atoms held and Si outermost. In rev-vdW-DF2 it had the lowest surface energy of 26 endings of 9 low-index faces that aren't polar, each in its smallest cell, at chemical potentials midway between those of the film's equilibria with its two neighbouring solids. In rev-vdW-DF2's tests of this slab with Cl, CO and an adatom, a finer k-mesh than the energies' moved an energy of adsorption by up to 0.01 eV (1.1%), a wider cell (where the site was the same) by 0.006 eV (0.5%), and more held layers by 0.04 eV (3.5%), where the percentages are of those energies' mean size. The film is taken to be this form of the crystal, though it may grow in another, or be amorphous.", "method": "Plane-wave PAW DFT in our DFT code. rev-vdW-DF2 made the structures and vibrations, from starts that learned potentials proposed, and r²SCAN+rVV10, optB88-vdW and RPBE are single points on those structures. optB88-vdW is close kin to rev-vdW-DF2, so their agreement shows little. RPBE has no dispersion, so it binds large fragments too weakly, to the slab and to each other. A star marks what is adsorbed. Energies are electronic, with no zero-point energy unless they say so. PET-MAD ran with D3 dispersion. The slab is Ti24Si48, with its lowest 30 atoms held, in a cell of 1.36 nm² by 27.5 Å, with a dipole correction. Its k-mesh is 2×2 shifted for structures and 3×3 for energies, which are extrapolated from a Gaussian smearing of 0.2 eV. Each energy had a search for lower electronic states. rev-vdW-DF2's also tested for a magnet, and the other methods have spin only where it found one. In a bond or a structure the slab's atoms are marked (s) and the layer's (l), and z is from the slab's highest atom under the layer alone. Atoms count as bonded within 1.22 times the sum of their covalent radii plus 0.1 Å, and hollows of different stacking aren't told apart. Wavenumbers are with the slab held still, so by the reduced mass the stretch of a bond to one of its atoms is too low, by up to about half where that atom is much the lighter. The layer is held still too, so the stretch of a heavy atom's bond to one of its light atoms can be several times too low. The layer's copies are spectators, and whatever the equation names is added to them. Every structure has that same count, which stay whole on the slab but are arranged anew, and its energy is taken against the layer alone, as its own search arranged it, which needn't be the lowest way. What is added can squeeze the spectators into the rest of a small cell, which can cost more than on a wide face at this coverage. Only a metal atom that is added, bare or in a complex, may bond to spectators, and not if one of its ligands is their like. Any other bond to one counts as another species, and so as another step. Whether such a layer would form, or last at a process's temperature, isn't tested here. Each reactant and product is at its lowest found, in a cell of its own with the whole layer. But SiHCl3* was sought by landing the free molecule, so a lower form may lie behind a barrier. A path may pass through such a form, and the values still count from the given one.", "the_layer_alone_in_rev-vdW-DF2": {"copies_by_their_bonds": {"O to 1 Si": 3, "O to 1 Si and 1 Ti": 3}, "it_rebuilds_the_face": "It moves atoms of the slab by up to about 1.1 Å."}, "search": "The learned potential PET-MAD began 18 scans and 40 guesses with the bonds half made, tried tops in 112 further arrangements of the spectators, and refined the lowest. DFT tried 2 of its lowest paths, and a lower one may exist. Moves between sites, of the spectators too, are taken to be faster than the step.", "known_errors": ["Against 15 barriers of small molecules on Ru, Rh, Ir and NiAl, derived from measurements (three are those of functionals that match molecular beams, one of them RPBE), the mean absolute error was 0.41 eV (46% of the mean size) in rev-vdW-DF2, 0.50 (55%) in r²SCAN+rVV10, 0.35 (39%) in optB88-vdW and 0.16 (18%) in RPBE. On average rev-vdW-DF2 put the 7 from the gas 0.56 eV (77%) too low, the 5 splittings on the surface 0.29 eV (31%) too low and the 3 recombinations 0.28 eV (22%) too high. In rev-vdW-DF2, 29 differences between them of over 0.2 eV (0.87 on average) were 58% off, and 86% had the right sign. So rev-vdW-DF2 missed our pass mark (0.2 eV and 25%, with differences under 50% off and 85% right in sign). RPBE met it. Trends between faces are barely tested. No measured case had a halogen, a precursor or a large ligand, or was on Mo or a silicide.", "That check is of clean faces. Among spectators only two values were checked, water's binding among O on Ru and CO's barrier to burning among O on Rh (with 0.44 of a layer, against the measured 0.5), and the mean absolute error was 0.18 eV (20% of the mean size) in rev-vdW-DF2, 0.33 (37%) in r²SCAN+rVV10, 0.18 (21%) in optB88-vdW and 0.27 (30%) in RPBE. These are too few for a pass.", "A lower arrangement may exist. A fragment that is no step's reactant has seldom had such a start.", "Of 161 random states and tops on covered faces, a search twice as long from another seed found one lower by over 0.1 eV for 29 (18%), by 1.12 eV at most, and only a higher one for 25. It found one for 1 of the 2 that had none.", "In 14 random cases with no spin in the narrower cells, VASP's r²SCAN+rVV10 gave the saddles' heights over their two ends within 0.008 eV of this program's on average (1.0% of their mean size), and 0.04 eV at worst."], "outcome": "The top is a saddle that was converged on DFT's forces, with a negative curvature along its mode. DFT relaxations from its two sides gave the structures before and after it. Those could stop at 0.05 eV/Å, so either may be a shelf and no true minimum.", "top_above_the_reactants_eV": {"covered": {"r²SCAN+rVV10": 1.79, "optB88-vdW": 1.57, "RPBE": 2.29}}, "top_above_the_free_molecule_eV": {"covered": {"r²SCAN+rVV10": 1.49, "optB88-vdW": 1.15, "RPBE": 2.43, "signs": "agree"}}, "rates": {"about": "By transition-state theory, at kT/h over the highest in free energy of the top and the two sides, with no tunnelling, diffusion or count of equivalent paths. Where two fragments meet, a constant is per site, and is to be multiplied by both coverages. The adsorbate's atoms vibrate harmonically on a rigid slab, with imaginary modes and those under 50 cm⁻¹ raised to that, which understates the entropy of what is loosely bound. They leave out the layer's own vibrations and the entropy of its arrangements. The products apart have no energy here, so no rise to them is counted.", "°C": [200, 300, 400], "forward": {"rev-vdW-DF2_zero_point_change_to_the_top_eV": -0.12, "rev-vdW-DF2_prefactor_over_the_top_at_300_°C_per_s": "3.7e+12", "log10_rate_constant_per_s": {"rev-vdW-DF2": [-4.0, -1.0, 1.0], "r²SCAN+rVV10": [-5.2, -2.1, 0.2], "optB88-vdW": [-3.0, -0.2, 1.8], "RPBE": [-10.6, -6.5, -3.6], "range": [7.6, 6.3, 5.4], "range_without_RPBE": [2.2, 1.9, 1.6]}}, "from_the_gas": {"about": "Of an ideal gas that is trapped at every collision, and then either leaves or takes this step, on 15 sites a nm². It assumes a free way to where the path begins, which may be a ready hole in the layer, so the real chance may be orders of magnitude lower.", "collisions_per_site_and_s_at_10_Pa": [6900.0, 6300.0, 5800.0], "log10_chance_per_collision_if_the_way_in_is_free": {"rev-vdW-DF2": [-17.5, -14.9, -13.0], "r²SCAN+rVV10": [-18.6, -15.8, -13.8], "optB88-vdW": [-15.0, -12.8, -11.2], "RPBE": [-28.7, -24.1, -20.9], "range": [13.7, 11.3, 9.7], "range_without_RPBE": [3.6, 3.0, 2.6]}}}, "in_rev-vdW-DF2": {"apart": {"SiHCl3*": "it lies clear of the slab", "H*": "H to 1 Si and 1 Ti"}, "along_the_path": {"before": {"eV_against_the_top_on_the_structures_mesh": -0.41, "parting_Si2–H3_Å": 1.48, "bonded": "it lies clear of the slab"}, "top": {"eV_against_the_top_on_the_structures_mesh": 0.0, "parting_Si2–H3_Å": 1.88, "bonded": "H to 1 Si"}, "after": {"eV_against_the_top_on_the_structures_mesh": -0.29, "parting_Si2–H3_Å": 2.84, "bonded": "H to 1 Si"}}, "at_the_top": {"bonds_to_the_slab_Å": {"H3–Si(s)": [1.88]}, "own_bonds_Å": {"Cl1–Si2": 2.11, "Si2–H3": 1.88, "Si2–Cl4": 2.12, "Si2–Cl5": 2.11}, "bader_charge_e": -0.44, "bader_charges_e": {"Cl1": -0.73, "Si2": 1.95, "H3": -0.19, "Cl4": -0.74, "Cl5": -0.73}, "work_function_eV": {"the_layer_alone": 3.34, "with_it": 4.5}, "wavenumbers_cm-1": "858i 30 41 51 73 74 93 156 159 236 462 473 479 916 1004", "to_the_nearest_spectators_Å": ["Si2–H(l) 2.71", "Si2–H(l) 2.80", "Cl4–H(l) 2.95"], "structure_Å": "Cl1 0.00 0.00 5.56; Si2 -1.65 0.58 4.38; H3 -1.46 0.30 2.53; Cl4 -1.94 2.62 4.87; Cl5 -3.27 -0.38 5.33; Si(s) -1.14 0.02 0.70; H(l) -2.27 -1.68 3.02; H(l) -0.71 2.20 2.30; H(l) -1.11 4.62 2.85"}}, "notes": ["The clean face's top is no saddle.", "Where a top lies below the reactants or the products, the barrier is only the rise to the higher of those.", "In RPBE the reactant lies above the free molecule at this structure, so barriers and rates from that state mean little there."], "doubts": ["Some of these results are doubtful; see the notes after them."], "notes_on_the_results": {"doubts": ["SiHCl3*, with the layer, moves an atom of the slab by about 1.12 Å, so it doesn't simply lie on the face as that was cut.", "SiHCl3* on the clean face has a pose 0.34 eV lower in rev-vdW-DF2 that counts as broken, though its Si–H distance is only 2.05 Å, so its energy depends on where a bond is taken to end.", "In rev-vdW-DF2 3 of 5 starts of SiHCl3* on the clean face didn't stay as they were. The lowest of those became SiCl3* + H*, 0.34 eV below the given state, which may be short-lived.", "H*, with the layer, moves an atom of the slab by about 1.46 Å, so it doesn't simply lie on the face as that was cut.", "The top, with the layer, moves an atom of the slab by about 1.66 Å, so it doesn't simply lie on the face as that was cut.", "Past the top one product has yet to bond to the surface. DFT didn't follow the rest of the way, so the barrier may be too low."]}, "run_times": ["a search for a fragment's layers with the learned potential PET-MAD (204 atoms): 7,792 s on 16 vCPUs (AMD EPYC).", "anneals by molecular dynamics, and relaxations with a learned potential, and not DFT (138 atoms): 134 s on one shared H100.", "relaxations with a learned potential, and not DFT (138 atoms): 3 s on one shared H100.", "rev-vdW-DF2 relaxation of a slab in our DFT code, 5 runs (138 atoms): 222 to 337 s each on 16 vCPUs (AMD EPYC).", "rev-vdW-DF2 single point on a slab in our DFT code, with a search for lower electronic states, 4 runs (138 to 143 atoms): 39 to 813 s each on 16 vCPUs (AMD EPYC, Intel Xeon).", "a search for a fragment's poses with the learned potential PET-MAD (77 atoms): 491 s on 16 vCPUs (AMD EPYC).", "a search for a step's saddles with the learned potential PET-MAD, 2 runs (77 to 143 atoms): 1,302 to 4,843 s each on 16 vCPUs (AMD EPYC, Intel Xeon).", "a search for a fragment's poses among spectators with the learned potential PET-MAD (143 atoms): 3,655 s on 16 vCPUs (Intel Xeon).", "rev-vdW-DF2 search for a saddle and its ends in our DFT code, with the learned potential PET-MAD choosing the steps (143 atoms): 664 s on 16 vCPUs (AMD EPYC).", "r²SCAN+rVV10 single point on a slab in our DFT code, with a search for lower electronic states, 2 runs (138 to 143 atoms): 187 to 206 s each on 16 vCPUs (AMD EPYC, Intel Xeon).", "optB88-vdW single point on a slab in our DFT code, with a search for lower electronic states, 2 runs (138 to 143 atoms): 64 to 116 s each on 16 vCPUs (AMD EPYC, Intel Xeon).", "RPBE single point on a slab in our DFT code, with a search for lower electronic states, 2 runs (138 to 143 atoms): 44 to 66 s each on 16 vCPUs (AMD EPYC, Intel Xeon).", "rev-vdW-DF2 force constants of an adsorbate by finite differences in our DFT code (143 atoms): 501 s on 16 vCPUs (AMD EPYC)."]}